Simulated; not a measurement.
{"material": "amorphous SiO₂/largely crystalline HfO₂ with an oxide layer of 50% Eu and 50% La", "family": "dipole layers between amorphous silica and largely crystalline hafnia", "design": {"dopant": "La", "codopant": "Eu", "share": 50}, "added_cations_1e14_per_cm2": {"Eu": 3.63, "La": 3.63}, "method": "Learned potentials made this structure. NEP89 quenched the two films, and PET-MAD relaxed them, and then, with every mass set to 25 u, melted the middle of the stack at 5000 K, held it at 3200 K for 4.5 ps, cooled it to 1400 K in 9 ps and then to 100 K, and relaxed it. r²SCAN in VASP at 420 eV (PAW, Γ point, dipole correction) then relaxed it for up to 12 steps, towards 0.12 eV/Å. Atoms tagged 0 stayed where the potentials put them, and those tagged 2 moved as one body. A threshold shift is the vacuum step of a blank, which is the same stack with a layer of HfO₂, less this stack's. The learned potential is poor for open 4f shells, so it melted Y in place of Eu, and only the DFT relaxation tells the two apart. There Eu is trivalent, with its 4f electrons held in the core, so their levels are left out of the gap. Our DFT code has no PAW file of Eu, Gd or Yb with 4f in the core, so VASP calculated these cells. The undoped ones are our DFT code's.", "check_against_measurements": "This method missed its check: for six elements, differences between mean shifts were 0.32 V off, where 0.25 was allowed and predicting no change gives 0.44. That supports a large change's direction, and not its size. The other quantities are unchecked. No measured shift was compared for Eu.", "limits": "There is no silicon channel, gate metal or fixed charge, and the layer was put at the interface by hand. The potentials have no explicit long-range electrostatics. PET-MAD's energies favour large dipoles more than r²SCAN's do, so it probably exaggerates differences between layers. The slab's free faces can set its gap. The melt's height is fixed by an assumed volume for each oxide, which the added thickness mostly repeats.", "note": "This is one small glass. Its step scatters from glass to glass by 0.6 to 1.2 V, depending on the layer, so only the mean of many is a prediction. A state's shares are of its weight inside VASP's PAW spheres, and another division would give other shares.", "zero_of_the_shifts": "The blank only adds HfO₂ to HfO₂, which should shift nothing, yet its vacuum step lies 0.26 ± 0.05 V from that of the stack with no layer, for an unknown cause. So the zero of these shifts is unsure by about that much, and those from the blank were mostly more negative than the measured ones.", "threshold_shift_of_all_cells_V": {"mean": -0.536, "standard_error": 0.068, "cells": 127, "mean_from_the_stack_with_no_layer": -0.275}, "r2SCAN": {"vacuum_step_hafnia_less_silica_eV": -0.522, "slab_gap_eV": 3.743, "highest_filled_state_shares": {"Si": 0.0, "O": 0.91, "Hf": 0.01, "Eu": 0.03, "La": 0.05}, "lowest_empty_state_shares": {"Si": 0.0, "O": 0.15, "Hf": 0.85, "Eu": 0.0, "La": 0.0}, "threshold_shift_V": -0.099, "largest_force_left_eV_per_angstrom": 0.384, "dopants": {"Eu": {"effective_coordination_number": 5.68, "oxygen_bond_angstrom": 2.33, "share_of_its_oxygens_on_Si": 0.5, "share_of_its_oxygens_on_Hf": 0.45}, "La": {"effective_coordination_number": 5.07, "oxygen_bond_angstrom": 2.399, "share_of_its_oxygens_on_Si": 0.37, "share_of_its_oxygens_on_Hf": 0.63}}, "Si_O_Si_bridges": 41, "oxygens_on_one_Si": 14, "O_O_bonds": 0}, "structure_from_the_learned_potentials": {"cell_angstrom": [10.5, 10.5, 30.0], "elements": "Si O O Si Si O O O O Si O O O Si O Si O Si O O O O Si O Si Si Si Si O O Si O O O Si Si Si Si O O O O Si O O O Si O O O O O O O O Si O O O O O O O O O Si O Si O Si O Si O O O Hf O O Hf O Hf Hf Hf O O Hf Hf O Hf O O O Hf O Hf O O O O O Hf Hf O O Hf O Hf O O O O O O Hf Hf O O Hf O O O O O Hf O Hf O O O Hf O Hf O O O Hf Hf O O Hf O O O O O Eu La O La O O O O O O O O Eu Eu La La Eu O O", "tags": "01111010111010101101110001110011001101001000010100111111110111100010000121221121212121122221121111212221221111211112212212112222221221121211212111111111111111111111", "positions_angstrom": [[6.169, 8.598, 8.743], [0.621, 0.24, 11.715], [9.736, 3.172, 9.993], [9.682, 10.134, 11.253], [2.773, 9.008, 15.304], [3.147, 6.063, 6.984], [8.059, 5.115, 16.512], [7.966, 6.501, 6.24], [5.397, 8.235, 10.134], [7.621, 5.981, 12.074], [3.117, 7.526, 15.758], [3.481, 0.656, 8.403], [4.148, 5.06, 13.649], [1.668, 5.991, 7.674], [5.933, 9.639, 12.41], [1.436, 3.488, 6.374], [9.856, 8.706, 10.458], [4.597, 0.861, 15.817], [7.749, 8.847, 8.934], [4.285, 7.748, 12.661], [4.868, 1.15, 10.463], [1.73, 7.311, 11.727], [9.06, 3.06, 6.72], [9.16, 4.525, 7.365], [2.323, 1.757, 8.591], [10.113, 3.964, 11.356], [4.591, 4.893, 12.132], [1.995, 6.067, 10.7], [2.502, 4.258, 5.361], [5.231, 5.897, 5.584], [8.741, 7.798, 9.702], [8.819, 4.736, 12.09], [0.892, 1.212, 9.113], [1.892, 6.64, 9.154], [4.87, 8.884, 11.514], [1.066, 1.445, 12.738], [6.396, 6.218, 6.728], [2.723, 8.354, 12.423], [6.425, 4.864, 7.665], [9.197, 1.808, 7.754], [2.066, 8.929, 13.778], [5.918, 7.503, 7.583], [6.14, 3.351, 7.088], [2.119, 2.193, 7.039], [5.834, 2.175, 8.157], [2.885, 2.733, 9.782], [3.899, 4.96, 6.011], [7.39, 9.953, 14.94], [10.445, 3.09, 5.78], [4.702, 3.563, 6.339], [4.165, 9.874, 15.151], [2.627, 1.753, 12.25], [0.78, 5.031, 11.006], [0.161, 2.856, 12.449], [3.468, 5.48, 11.043], [3.711, 2.192, 11.102], [4.669, 3.297, 11.755], [9.037, 0.686, 10.168], [7.493, 2.953, 6.205], [9.245, 2.521, 16.897], [6.127, 5.38, 11.81], [7.978, 6.894, 10.789], [5.488, 1.661, 14.746], [9.209, 6.753, 8.571], [0.376, 6.528, 6.753], [5.028, 0.92, 8.822], [8.781, 10.053, 12.569], [9.854, 1.72, 9.236], [5.696, 10.062, 8.322], [9.309, 6.097, 7.123], [1.32, 4.409, 7.734], [6.732, 5.925, 16.983], [7.41, 10.132, 22.821], [3.951, 3.406, 18.949], [2.156, 2.396, 24.586], [5.66, 3.768, 23.111], [1.096, 3.479, 15.5], [2.131, 0.879, 20.888], [3.912, 6.351, 24.214], [2.167, 8.527, 20.924], [2.16, 3.766, 23.113], [5.665, 10.202, 18.998], [9.159, 9.018, 23.114], [9.212, 0.942, 20.527], [5.663, 5.206, 24.637], [7.487, 2.176, 20.454], [0.19, 7.455, 20.533], [7.409, 7.606, 22.63], [0.412, 6.353, 24.214], [0.407, 7.605, 22.629], [9.16, 7.648, 24.587], [5.697, 8.858, 20.918], [2.201, 10.023, 19.405], [5.662, 10.456, 24.636], [5.519, 4.784, 19.345], [7.412, 8.928, 18.941], [9.037, 6.309, 20.427], [9.223, 3.423, 20.914], [2.157, 7.646, 24.589], [3.273, 1.69, 16.244], [2.159, 9.017, 23.115], [7.412, 6.353, 24.213], [3.905, 7.605, 22.63], [7.04, 6.225, 18.615], [0.41, 1.104, 24.211], [0.41, 10.131, 22.823], [0.434, 2.112, 20.485], [5.558, 3.499, 21.016], [2.175, 3.492, 20.971], [0.432, 8.684, 18.905], [0.406, 2.354, 22.627], [3.94, 8.767, 18.934], [3.777, 0.718, 18.994], [2.225, 4.563, 19.056], [7.397, 7.481, 20.392], [9.16, 10.456, 24.637], [3.904, 2.354, 22.628], [7.813, 1.111, 16.422], [0.412, 4.882, 22.824], [2.161, 10.455, 24.638], [0.856, 6.084, 19.237], [5.657, 2.398, 24.582], [2.293, 5.205, 17.2], [4.113, 7.566, 20.556], [2.163, 5.205, 24.639], [3.91, 1.104, 24.212], [9.157, 2.398, 24.583], [3.91, 4.881, 22.824], [5.658, 7.647, 24.585], [9.16, 3.768, 23.111], [5.747, 1.016, 20.523], [7.411, 1.104, 24.21], [3.909, 10.13, 22.824], [0.632, 0.704, 18.788], [3.641, 5.908, 19.623], [5.66, 9.018, 23.113], [3.917, 2.109, 20.519], [7.406, 2.357, 22.627], [7.176, 3.566, 19.077], [9.196, 10.088, 19.005], [9.161, 5.206, 24.637], [9.16, 8.824, 20.892], [7.411, 4.883, 22.821], [5.783, 6.296, 20.768], [1.656, 9.621, 16.316], [1.402, 7.247, 17.153], [9.48, 3.975, 14.96], [0.761, 0.974, 14.243], [3.508, 4.113, 15.63], [3.328, 9.463, 11.365], [7.558, 0.924, 18.639], [8.212, 2.04, 14.622], [5.424, 4.944, 17.199], [10.325, 7.232, 15.795], [9.294, 10.313, 16.868], [5.674, 0.47, 17.029], [6.414, 7.253, 16.191], [7.024, 0.849, 13.28], [6.053, 8.181, 14.382], [9.794, 9.098, 14.777], [9.176, 4.623, 18.625], [0.926, 1.537, 16.481], [7.619, 6.847, 13.424], [0.659, 3.278, 18.842]]}, "structure_after_r2SCAN": {"cell_angstrom": [10.5, 10.5, 30.0], "elements": "Si O O Si Si O O O O Si O O O Si O Si O Si O O O O Si O Si Si Si Si O O Si O O O Si Si Si Si O O O O Si O O O Si O O O O O O O O Si O O O O O O O O O Si O Si O Si O Si O O O Hf O O Hf O Hf Hf Hf O O Hf Hf O Hf O O O Hf O Hf O O O O O Hf Hf O O Hf O Hf O O O O O O Hf Hf O O Hf O O O O O Hf O Hf O O O Hf O Hf O O O Hf Hf O O Hf O O O O O Eu La O La O O O O O O O O Eu Eu La La Eu O O", "tags": "01111010111010101101110001110011001101001000010100111111110111100010000121221121212121122221121111212221221111211112212212112222221221121211212111111111111111111111", "positions_angstrom": [[6.169, 8.598, 8.743], [0.801, 0.204, 11.583], [9.765, 3.204, 9.909], [9.87, 10.077, 11.153], [3.14, 9.015, 15.213], [3.147, 6.063, 6.984], [8.468, 5.021, 16.172], [7.966, 6.501, 6.24], [5.361, 8.157, 10.068], [7.8, 5.976, 12.001], [3.704, 7.543, 15.469], [3.481, 0.656, 8.403], [4.586, 5.229, 13.505], [1.668, 5.991, 7.674], [6.063, 9.506, 12.268], [1.436, 3.488, 6.374], [10.05, 8.769, 10.199], [4.905, 0.874, 15.555], [7.749, 8.847, 8.934], [4.307, 7.711, 12.564], [4.912, 1.164, 10.454], [1.767, 7.306, 11.733], [9.06, 3.06, 6.72], [9.16, 4.525, 7.365], [2.323, 1.757, 8.591], [10.241, 3.943, 11.263], [4.811, 4.979, 11.955], [2.093, 6.084, 10.686], [2.502, 4.258, 5.361], [5.231, 5.897, 5.584], [8.832, 7.862, 9.654], [8.982, 4.733, 12.0], [0.892, 1.212, 9.113], [1.892, 6.64, 9.154], [4.897, 8.837, 11.451], [1.188, 1.393, 12.643], [6.396, 6.218, 6.728], [2.766, 8.367, 12.411], [6.425, 4.864, 7.665], [9.197, 1.808, 7.754], [2.201, 8.933, 13.813], [5.918, 7.503, 7.583], [6.14, 3.351, 7.088], [2.119, 2.193, 7.039], [5.834, 2.175, 8.157], [2.915, 2.749, 9.753], [3.899, 4.96, 6.011], [7.528, 9.902, 14.742], [10.445, 3.09, 5.78], [4.702, 3.563, 6.339], [4.466, 9.917, 14.867], [2.745, 1.781, 12.23], [0.957, 4.962, 10.985], [0.247, 2.77, 12.304], [3.604, 5.568, 10.963], [3.785, 2.239, 11.062], [4.744, 3.372, 11.645], [9.092, 0.698, 10.222], [7.493, 2.953, 6.205], [9.588, 2.39, 16.623], [6.345, 5.39, 11.529], [8.224, 7.028, 10.863], [5.588, 1.754, 14.395], [9.209, 6.753, 8.571], [0.376, 6.528, 6.753], [5.028, 0.92, 8.822], [8.996, 9.827, 12.447], [9.854, 1.72, 9.236], [5.696, 10.062, 8.322], [9.309, 6.097, 7.123], [1.32, 4.409, 7.734], [7.159, 5.816, 16.693], [7.824, 9.916, 22.386], [4.378, 3.177, 18.571], [2.57, 2.18, 24.152], [6.075, 3.552, 22.676], [1.435, 3.382, 15.103], [2.545, 0.654, 20.404], [4.326, 6.135, 23.779], [2.578, 8.323, 20.454], [2.574, 3.55, 22.678], [6.075, 9.992, 18.646], [9.574, 8.802, 22.679], [9.586, 0.735, 20.171], [6.077, 4.99, 24.202], [7.877, 1.966, 20.058], [0.596, 7.232, 20.13], [7.823, 7.39, 22.195], [0.826, 6.137, 23.779], [0.821, 7.389, 22.194], [9.574, 7.432, 24.152], [6.094, 8.657, 20.501], [2.61, 9.774, 18.878], [6.076, 10.24, 24.202], [5.919, 4.572, 18.975], [7.81, 8.704, 18.569], [9.449, 6.12, 20.045], [9.637, 3.209, 20.485], [2.571, 7.43, 24.154], [3.563, 1.618, 16.05], [2.573, 8.801, 22.68], [7.826, 6.137, 23.778], [4.319, 7.389, 22.196], [7.491, 5.981, 18.324], [0.824, 0.888, 23.776], [0.824, 9.915, 22.388], [0.842, 1.855, 20.083], [5.973, 3.28, 20.612], [2.578, 3.259, 20.565], [0.753, 8.411, 18.5], [0.82, 2.138, 22.192], [4.389, 8.518, 18.498], [4.206, 0.46, 18.606], [2.65, 4.301, 18.696], [7.801, 7.263, 20.006], [9.574, 10.24, 24.202], [4.318, 2.138, 22.193], [8.158, 0.968, 16.172], [0.826, 4.666, 22.389], [2.575, 10.239, 24.203], [1.287, 5.809, 18.913], [6.072, 2.182, 24.148], [2.764, 4.99, 16.865], [4.517, 7.353, 20.132], [2.577, 4.989, 24.204], [4.325, 0.888, 23.777], [9.571, 2.182, 24.148], [4.324, 4.665, 22.389], [6.072, 7.431, 24.15], [9.574, 3.552, 22.676], [6.146, 0.801, 20.142], [7.825, 0.888, 23.775], [4.324, 9.914, 22.389], [0.946, 0.435, 18.484], [4.033, 5.664, 19.278], [6.074, 8.802, 22.678], [4.317, 1.861, 20.107], [7.82, 2.141, 22.192], [7.556, 3.334, 18.67], [9.581, 9.855, 18.681], [9.575, 4.99, 24.202], [9.569, 8.615, 20.503], [7.825, 4.667, 22.386], [6.173, 6.099, 20.377], [2.275, 9.518, 16.491], [1.859, 7.006, 16.847], [9.794, 3.842, 14.675], [0.867, 0.867, 14.107], [3.846, 3.911, 15.233], [3.371, 9.479, 11.346], [7.939, 0.682, 18.307], [8.365, 1.989, 14.417], [5.829, 4.86, 16.839], [10.779, 6.975, 15.444], [9.64, 10.141, 16.526], [6.043, 0.495, 16.698], [6.942, 7.273, 16.087], [7.203, 0.79, 13.012], [6.006, 8.0, 14.331], [9.684, 8.686, 14.583], [9.582, 4.406, 18.299], [1.197, 1.449, 16.303], [7.743, 6.728, 13.408], [1.117, 2.994, 18.407]]}, "run_times": ["melt and quench of 2 cells with the learned potential PET-MAD, 64 runs (164 atoms): 2,066 to 4,894 s each on 4 vCPUs (AMD EPYC, Intel Xeon).", "r²SCAN relaxation in VASP, 127 runs (164 atoms): 2,316 to 6,812 s each on 16 vCPUs (AMD EPYC, Intel Xeon).", "HSE06 single point in VASP, 4 runs (164 atoms): 1,960 to 2,099 s each on 16 vCPUs (AMD EPYC)."]}